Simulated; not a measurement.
{"material": "Y₂Au on Si(111)", "family": "metallic compounds on silicon and germanium", "design": {"semiconductor": "Si", "face": "(111)", "contact": "Y2Au"}, "name": "Y₂Au on Si(111)", "semiconductor": "Si", "semiconductor_face": "(111)", "contact": "Y2Au", "contact_structure": "relaxed from COD 2018284", "contact_space_group": "Pnma", "spin": "none, so any magnetic order is left out", "terminating_element": null, "segregated_element": null, "method": "Periodic cells of alternating semiconductor and contact, each with two interfaces and its own orientation of the contact, which takes the strain. The learned potential PET-MAD chose each cell's endings and arrangement. Our DFT code then relaxed all but the semiconductor's middle in r²SCAN (PAW, 480 eV). A barrier joins r²SCAN's Fermi level to the bulk's HSE06 band edges through the electrostatic potential in that middle, with spin–orbit coupling in the valence edge. It and the interface energy are means of the cell's two interfaces. The interface energy is against the bulk semiconductor and the strained contact, whose strain energy is the learned potential's, at the chemical potentials given, which are in the middle of any range that is left free, and against the pure element for any added atoms. That with no reservoir has each cell at the potentials that favour it least, of those that the two crystals allow. A relaxation has settled once its forces are under 0.12 eV/Å and the next step promises under 0.03 eV, or once they are under 0.35 eV/Å and two steps have gained under 0.03 eV.", "check_against_measurements": {"summary": "This method failed its comparison with measurements on such contacts. Against published barriers of 12 compound contacts on Si and Ge, half of them sputtered nitrides and most with one reading, it was 0.30 eV off (root mean square). The difference between two contacts was 0.36 eV off, which is worse than the 0.26 eV of predicting none, and had the right sign in only 7 of 18 pairs that differ by 0.2 eV or more. Three of the nitrides, including the worst miss, had an amorphous layer at the interface, which the calculation lacks, but it fails without them too. SiGe and interface energies are unchecked. So these values are this method's, and aren't known to be a real contact's.", "properties": {}}, "notes": ["every interface is clean and at 0 K; the search lets the outer 3 to 4 Å of each crystal mix, which for a reactive metal can take up most or all of the contact, as that may be only 11 Å thick", "the search is short and can miss the lowest arrangement, and the barriers have no image lowering or band bending", "the k-mesh is shifted to leave out the zone's centre, so states at a band's very edge aren't sampled; a negative barrier means that the Fermi level lies in the band, and its size is rough", "VASP supplied the band edges' small steps from the k-mesh to the true extrema, and the spin–orbit shift"], "caution": "Some of these results are doubtful; see the notes after them.", "electron_barrier_eV": 0.33, "hole_barrier_eV": 0.79, "hse06_band_gap_eV": 1.12, "interface_energy_J_per_m2": 0.03, "interface_energy_with_no_reservoir_J_per_m2": 0.22, "values_are": "means over the cells", "cells_without_a_result": 0, "barrier_standard_error_eV": 0.1, "barrier_standard_error_is": "from the 0.14 eV by which such a contact's cells usually scatter", "chemical_potentials_against_the_elements_eV": {"Si": 0.0, "Y": -0.55, "Au": -1.1}, "cells": [{"contact_face": "(100)", "contact_strains_percent": [2.3, -1.2], "area_angstrom2": 89.7, "formula": "Au16Si112Y38", "electron_barrier_eV": 0.3, "hole_barrier_eV": 0.82, "interface_energy_J_per_m2": -0.01, "k_mesh": [4, 4, 1], "largest_force_eV_per_angstrom": 0.055, "relaxation_settled": true, "thickest_mixed_layer_angstrom": 0.0, "contact_atoms": 54, "contact_atoms_over_3.6_angstrom_from_the_semiconductors": 40, "structure_from_the_learned_potential": {"lattice_angstrom": [[-1.923, 9.993, 0.0], [-7.693, -6.662, 0.0], [-2.91, -0.578, 41.687]], "species": ["Au", "Au", "Au", "Au", "Y", "Y", "Y", "Y", "Y", "Y", "Y", "Si", "Si", "Si", "Si", "Si", "Si", "Si", "Si", "Si", "Si", "Si", "Si", "Si", "Si", "Si", "Si", "Si", "Si", "Si", "Si", "Si", "Si", "Si", "Si", "Si", "Si", "Si", "Si", "Si", "Si", "Si", "Si", "Si", "Si", "Si", "Si", "Si", "Si", "Si", "Si", "Si", "Si", "Si", "Si", "Si", "Si", "Si", "Si", "Si", "Si", "Si", "Si", "Si", "Si", "Si", "Si", "Si", "Si", "Si", "Si", "Si", "Si", "Si", "Si", "Si", "Si", "Si", "Si", "Si", "Si", "Si", "Si", "Si", "Si", "Si", "Si", "Si", "Si", "Si", "Si", "Si", "Si", "Si", "Si", "Si", "Si", "Si", "Si", "Si", "Si", "Si", "Si", "Si", "Si", "Si", "Si", "Si", "Si", "Si", "Si", "Si", "Si", "Si", "Si", "Si", "Si", "Si", "Si", "Si", "Si", "Si", "Si", "Y", "Y", "Y", "Y", "Y", "Y", "Y", "Au", "Au", "Au", "Au", "Y", "Y", "Y", "Y", "Y", "Y", "Y", "Y", "Au", "Au", "Au", "Au", "Y", "Y", "Y", "Y", "Y", "Y", "Y", "Y", "Au", "Au", "Au", "Au", "Y", "Y", "Y", "Y", "Y", "Y", "Y", "Y"], "cartesian_positions_angstrom": [[-7.117, -2.644, -15.611], [-7.64, 2.013, -15.628], [-2.217, 0.509, -15.819], [-4.738, 5.046, -15.644], [-9.637, 3.383, -13.694], [-7.623, -0.134, -13.664], [-1.972, 3.302, -13.683], [-5.885, 3.4, -13.499], [-3.875, -0.011, -13.573], [-3.818, 6.779, -13.585], [-5.621, -3.381, -13.424], [-7.718, 2.202, -11.498], [-3.838, 2.224, -11.518], [-1.906, 5.531, -11.571], [-7.69, -4.445, -11.534], [-1.908, -1.086, -11.498], [-5.759, -1.107, -11.467], [-5.714, 5.547, -11.413], [-9.614, 3.344, -10.595], [-1.912, 3.33, -10.615], [-7.7, -0.015, -10.603], [-5.765, 3.304, -10.562], [-3.831, 0.013, -10.581], [-3.79, 6.673, -10.585], [-5.762, -3.334, -10.548], [-9.613, 3.336, -8.245], [-1.919, 3.333, -8.258], [-5.765, 3.323, -8.224], [-7.694, -0.004, -8.25], [-3.838, 0.005, -8.236], [-3.823, 6.664, -8.238], [-5.768, -3.33, -8.214], [-1.917, 1.116, -7.466], [-3.837, 4.44, -7.466], [-3.832, -2.22, -7.468], [-7.697, -2.219, -7.462], [-5.769, 1.1, -7.463], [-7.69, 4.437, -7.46], [-1.911, 7.779, -7.46], [-7.693, -2.221, -5.104], [-1.923, 7.773, -5.104], [-5.77, 1.11, -5.104], [-7.693, 4.442, -5.104], [-1.923, 1.11, -5.104], [-3.846, 4.442, -5.104], [-3.846, -2.221, -5.104], [-5.77, -1.11, -4.318], [-7.693, 2.221, -4.318], [-3.846, 2.221, -4.318], [-5.77, 5.552, -4.318], [-7.693, -4.442, -4.318], [-1.923, 5.552, -4.318], [-1.923, -1.11, -4.318], [-5.77, -1.11, -1.963], [-7.693, 2.221, -1.963], [-3.846, 2.221, -1.963], [-5.77, 5.552, -1.963], [-7.693, -4.442, -1.963], [-1.923, 5.552, -1.963], [-1.923, -1.11, -1.963], [-3.846, 0.0, -1.178], [-5.77, 3.331, -1.178], [-1.923, 3.331, -1.178], [-3.846, 6.662, -1.178], [-5.77, -3.331, -1.178], [-7.693, 0.0, -1.178], [-1.923, 9.993, -1.178], [-3.846, 0.0, 1.178], [-5.77, 3.331, 1.178], [-1.923, 3.331, 1.178], [-3.846, 6.662, 1.178], [-5.77, -3.331, 1.178], [-7.693, 0.0, 1.178], [-1.923, 9.993, 1.178], [-1.923, 1.11, 1.963], [-3.846, 4.442, 1.963], [-7.693, -2.221, 1.963], [-1.923, 7.773, 1.963], [-3.846, -2.221, 1.963], [-5.77, 1.11, 1.963], [-7.693, 4.442, 1.963], [-1.923, 1.11, 4.318], [-3.846, 4.442, 4.318], [-7.693, -2.221, 4.318], [-1.923, 7.773, 4.318], [-3.846, -2.221, 4.318], [-5.77, 1.11, 4.318], [-7.693, 4.442, 4.318], [-7.693, -4.442, 5.104], [-1.923, 5.552, 5.104], [-5.77, -1.11, 5.104], [-7.693, 2.221, 5.104], [-1.923, -1.11, 5.104], [-3.846, 2.221, 5.104], [-5.77, 5.552, 5.104], [-1.925, 5.538, 7.458], [-3.852, 2.232, 7.46], [-7.707, -4.447, 7.461], [-1.914, -1.114, 7.464], [-5.779, 5.551, 7.463], [-5.78, -1.113, 7.466], [-7.698, 2.223, 7.469], [-3.845, 0.005, 8.204], [-5.788, -3.34, 8.232], [-3.845, 6.651, 8.226], [-7.708, -0.001, 8.235], [-5.776, 3.336, 8.247], [-9.616, 3.335, 8.256], [-1.929, 3.325, 8.255], [-3.845, 0.016, 10.533], [-5.813, -3.351, 10.576], [-3.84, 6.639, 10.568], [-7.736, -0.001, 10.578], [-5.779, 3.346, 10.598], [-7.692, -6.64, 10.612], [-1.936, 3.32, 10.614], [-3.862, -2.242, 11.393], [-5.811, 1.111, 11.449], [-1.91, 1.125, 11.538], [-7.733, -2.234, 11.507], [-1.948, 7.807, 11.51], [-7.694, 4.437, 11.546], [-3.836, 4.42, 11.534], [-3.899, -0.074, 13.358], [-5.741, -3.214, 13.54], [-3.896, 6.73, 13.506], [-7.781, -0.042, 13.55], [-5.698, 3.205, 13.638], [-7.657, -6.64, 13.72], [-1.948, 3.261, 13.88], [-7.592, 2.066, 15.588], [-7.381, -3.09, 15.865], [-4.181, 5.057, 15.728], [-2.982, 0.397, 15.888], [-6.968, 4.908, 16.454], [-5.832, -0.466, 16.386], [-1.615, 5.596, 16.921], [-0.654, 1.006, 17.209], [-2.825, -2.253, 17.087], [-4.248, 2.624, 17.225], [-7.835, 1.937, 18.386], [-6.864, -2.953, 18.799], [-2.873, 8.142, 19.259], [-1.993, 3.07, 19.092], [-6.798, 4.724, 19.272], [-5.883, -0.162, 19.301], [-3.883, 5.321, 19.547], [-3.03, 0.284, 19.744], [-8.375, -0.542, 20.777], [-7.288, -5.825, 20.793], [-4.376, -2.768, 20.961], [-5.504, 2.554, 20.897], [-3.123, 8.117, 22.184], [-2.047, 3.072, 21.984], [-7.902, 1.952, 22.425], [-6.905, -3.066, 22.378], [-4.225, 5.243, 22.466], [-3.057, 0.348, 22.673], [-6.975, 4.733, 23.321], [-5.843, -0.322, 22.935], [-2.148, 5.688, 24.381], [-0.965, 0.763, 24.806], [-3.469, -2.311, 24.764], [-4.388, 2.473, 24.468], [-7.71, 1.613, 25.243], [-6.962, -2.818, 25.283]]}, "structure_relaxed_in_r2scan": {"lattice_angstrom": [[-1.923, 9.993, 0.0], [-7.693, -6.662, 0.0], [-2.914, -0.61, 41.666]], "species": ["Au", "Au", "Au", "Au", "Y", "Y", "Y", "Y", "Y", "Y", "Y", "Si", "Si", "Si", "Si", "Si", "Si", "Si", "Si", "Si", "Si", "Si", "Si", "Si", "Si", "Si", "Si", "Si", "Si", "Si", "Si", "Si", "Si", "Si", "Si", "Si", "Si", "Si", "Si", "Si", "Si", "Si", "Si", "Si", "Si", "Si", "Si", "Si", "Si", "Si", "Si", "Si", "Si", "Si", "Si", "Si", "Si", "Si", "Si", "Si", "Si", "Si", "Si", "Si", "Si", "Si", "Si", "Si", "Si", "Si", "Si", "Si", "Si", "Si", "Si", "Si", "Si", "Si", "Si", "Si", "Si", "Si", "Si", "Si", "Si", "Si", "Si", "Si", "Si", "Si", "Si", "Si", "Si", "Si", "Si", "Si", "Si", "Si", "Si", "Si", "Si", "Si", "Si", "Si", "Si", "Si", "Si", "Si", "Si", "Si", "Si", "Si", "Si", "Si", "Si", "Si", "Si", "Si", "Si", "Si", "Si", "Si", "Si", "Y", "Y", "Y", "Y", "Y", "Y", "Y", "Au", "Au", "Au", "Au", "Y", "Y", "Y", "Y", "Y", "Y", "Y", "Y", "Au", "Au", "Au", "Au", "Y", "Y", "Y", "Y", "Y", "Y", "Y", "Y", "Au", "Au", "Au", "Au", "Y", "Y", "Y", "Y", "Y", "Y", "Y", "Y"], "cartesian_positions_angstrom": [[-7.117, -2.611, -15.585], [-7.619, 2.009, -15.698], [-2.26, 0.496, -15.831], [-4.798, 5.099, -15.623], [-9.632, 3.359, -13.687], [-7.605, -0.09, -13.648], [-1.941, 3.278, -13.663], [-5.9, 3.373, -13.48], [-3.88, -0.007, -13.552], [-3.837, 6.796, -13.571], [-5.593, -3.403, -13.436], [-7.726, 2.192, -11.486], [-3.835, 2.229, -11.518], [-1.9, 5.533, -11.559], [-7.698, -4.465, -11.535], [-1.909, -1.084, -11.5], [-5.761, -1.103, -11.465], [-5.729, 5.543, -11.415], [-9.616, 3.329, -10.584], [-1.911, 3.324, -10.61], [-7.695, -0.017, -10.588], [-5.769, 3.302, -10.56], [-3.833, 0.016, -10.583], [-3.797, 6.671, -10.592], [-5.772, -3.337, -10.558], [-9.613, 3.337, -8.239], [-1.92, 3.335, -8.255], [-5.764, 3.324, -8.224], [-7.697, -0.007, -8.241], [-3.84, 0.004, -8.24], [-3.825, 6.666, -8.245], [-5.769, -3.33, -8.222], [-1.918, 1.116, -7.464], [-3.838, 4.443, -7.466], [-3.833, -2.22, -7.47], [-7.696, -2.222, -7.458], [-5.769, 1.101, -7.461], [-7.69, 4.439, -7.459], [-1.914, 7.779, -7.458], [-7.693, -2.221, -5.104], [-1.923, 7.773, -5.104], [-5.77, 1.11, -5.104], [-7.693, 4.442, -5.104], [-1.923, 1.11, -5.104], [-3.846, 4.442, -5.104], [-3.846, -2.221, -5.104], [-5.77, -1.11, -4.318], [-7.693, 2.221, -4.318], [-3.846, 2.221, -4.318], [-5.77, 5.552, -4.318], [-7.693, -4.442, -4.318], [-1.923, 5.552, -4.318], [-1.923, -1.11, -4.318], [-5.77, -1.11, -1.963], [-7.693, 2.221, -1.963], [-3.846, 2.221, -1.963], [-5.77, 5.552, -1.963], [-7.693, -4.442, -1.963], [-1.923, 5.552, -1.963], [-1.923, -1.11, -1.963], [-3.846, 0.0, -1.178], [-5.77, 3.331, -1.178], [-1.923, 3.331, -1.178], [-3.846, 6.662, -1.178], [-5.77, -3.331, -1.178], [-7.693, 0.0, -1.178], [-1.923, 9.993, -1.178], [-3.846, 0.0, 1.178], [-5.77, 3.331, 1.178], [-1.923, 3.331, 1.178], [-3.846, 6.662, 1.178], [-5.77, -3.331, 1.178], [-7.693, 0.0, 1.178], [-1.923, 9.993, 1.178], [-1.923, 1.11, 1.963], [-3.846, 4.442, 1.963], [-7.693, -2.221, 1.963], [-1.923, 7.773, 1.963], [-3.846, -2.221, 1.963], [-5.77, 1.11, 1.963], [-7.693, 4.442, 1.963], [-1.923, 1.11, 4.318], [-3.846, 4.442, 4.318], [-7.693, -2.221, 4.318], [-1.923, 7.773, 4.318], [-3.846, -2.221, 4.318], [-5.77, 1.11, 4.318], [-7.693, 4.442, 4.318], [-7.693, -4.442, 5.104], [-1.923, 5.552, 5.104], [-5.77, -1.11, 5.104], [-7.693, 2.221, 5.104], [-1.923, -1.11, 5.104], [-3.846, 2.221, 5.104], [-5.77, 5.552, 5.104], [-1.931, 5.542, 7.457], [-3.86, 2.235, 7.46], [-7.709, -4.444, 7.462], [-1.918, -1.112, 7.465], [-5.784, 5.555, 7.463], [-5.786, -1.111, 7.468], [-7.704, 2.226, 7.47], [-3.849, 0.005, 8.204], [-5.789, -3.335, 8.245], [-3.85, 6.655, 8.23], [-7.713, 0.001, 8.244], [-5.784, 3.342, 8.255], [-9.621, 3.336, 8.265], [-1.935, 3.326, 8.251], [-3.846, 0.024, 10.53], [-5.813, -3.35, 10.589], [-3.846, 6.639, 10.571], [-7.739, 0.005, 10.59], [-5.785, 3.362, 10.608], [-7.692, -6.632, 10.625], [-1.939, 3.323, 10.602], [-3.859, -2.234, 11.407], [-5.799, 1.128, 11.449], [-1.916, 1.134, 11.539], [-7.743, -2.24, 11.512], [-1.959, 7.812, 11.524], [-7.702, 4.447, 11.568], [-3.827, 4.424, 11.534], [-3.947, -0.035, 13.355], [-5.778, -3.168, 13.554], [-3.889, 6.708, 13.518], [-7.734, -0.068, 13.528], [-5.713, 3.275, 13.634], [-7.676, -6.615, 13.726], [-1.991, 3.292, 13.833], [-7.603, 2.013, 15.566], [-7.428, -3.167, 15.879], [-4.166, 5.106, 15.797], [-2.923, 0.385, 15.87], [-6.937, 4.937, 16.451], [-5.815, -0.512, 16.393], [-1.57, 5.677, 16.9], [-0.598, 0.931, 17.228], [-2.77, -2.235, 17.107], [-4.189, 2.612, 17.177], [-7.763, 1.937, 18.368], [-6.854, -2.957, 18.77], [-2.814, 8.147, 19.242], [-1.969, 3.048, 19.094], [-6.798, 4.712, 19.256], [-5.866, -0.178, 19.283], [-3.871, 5.307, 19.509], [-3.01, 0.284, 19.739], [-8.367, -0.557, 20.752], [-7.281, -5.815, 20.81], [-4.363, -2.765, 20.943], [-5.475, 2.55, 20.886], [-3.108, 8.119, 22.166], [-2.062, 3.062, 21.962], [-7.872, 1.962, 22.414], [-6.907, -3.079, 22.373], [-4.233, 5.234, 22.449], [-3.055, 0.335, 22.671], [-6.986, 4.736, 23.333], [-5.833, -0.33, 22.918], [-2.168, 5.658, 24.355], [-1.002, 0.799, 24.805], [-3.477, -2.346, 24.732], [-4.421, 2.48, 24.47], [-7.723, 1.605, 25.214], [-6.94, -2.776, 25.26]]}}, {"contact_face": "(001)", "contact_strains_percent": [3.1, -6.8], "area_angstrom2": 102.5, "formula": "Au24Si129Y50", "electron_barrier_eV": 0.37, "hole_barrier_eV": 0.75, "interface_energy_J_per_m2": 0.07, "k_mesh": [4, 2, 1], "largest_force_eV_per_angstrom": 0.057, "relaxation_settled": true, "thickest_mixed_layer_angstrom": 3.0, "contact_atoms": 74, "contact_atoms_over_3.6_angstrom_from_the_semiconductors": 48, "structure_from_the_learned_potential": {"lattice_angstrom": [[0.0, 6.662, 0.0], [-15.386, 0.0, 0.0], [-5.535, -1.554, 43.762]], "species": ["Au", "Y", "Au", "Y", "Au", "Y", "Au", "Au", "Si", "Au", "Si", "Y", "Y", "Y", "Y", "Y", "Y", "Y", "Si", "Si", "Si", "Si", "Y", "Si", "Si", "Si", "Si", "Si", "Si", "Si", "Si", "Si", "Si", "Si", "Si", "Si", "Si", "Si", "Si", "Si", "Si", "Si", "Si", "Si", "Si", "Si", "Si", "Si", "Si", "Si", "Si", "Si", "Si", "Si", "Si", "Si", "Si", "Si", "Si", "Si", "Si", "Si", "Si", "Si", "Si", "Si", "Si", "Si", "Si", "Si", "Si", "Si", "Si", "Si", "Si", "Si", "Si", "Si", "Si", "Si", "Si", "Si", "Si", "Si", "Si", "Si", "Si", "Si", "Si", "Si", "Si", "Si", "Si", "Si", "Si", "Si", "Si", "Si", "Si", "Si", "Si", "Si", "Si", "Si", "Si", "Si", "Si", "Si", "Si", "Si", "Si", "Si", "Si", "Si", "Si", "Si", "Si", "Si", "Si", "Si", "Si", "Si", "Si", "Si", "Si", "Si", "Si", "Si", "Si", "Si", "Si", "Si", "Si", "Si", "Si", "Si", "Si", "Si", "Si", "Si", "Si", "Si", "Si", "Si", "Si", "Y", "Si", "Y", "Y", "Y", "Y", "Y", "Au", "Au", "Au", "Y", "Au", "Y", "Au", "Au", "Y", "Y", "Y", "Y", "Y", "Y", "Y", "Au", "Au", "Au", "Y", "Y", "Y", "Y", "Y", "Y", "Au", "Au", "Au", "Y", "Y", "Y", "Y", "Y", "Y", "Au", "Au", "Au", "Y", "Y", "Y", "Y", "Y", "Y", "Au", "Au", "Au", "Y", "Y", "Y", "Y", "Y", "Y"], "cartesian_positions_angstrom": [[-0.948, 5.887, -16.116], [-5.7, 3.11, -16.012], [-5.782, 5.951, -15.893], [-0.835, 3.077, -15.901], [-10.74, 5.934, -15.744], [-10.948, 2.844, -15.732], [-13.694, 5.102, -15.055], [-8.11, 2.338, -14.412], [-13.636, 2.591, -14.49], [-3.099, 2.207, -14.074], [-12.444, 0.54, -14.145], [-3.452, 5.047, -13.956], [-7.95, 5.055, -13.919], [-0.364, 0.624, -13.606], [-5.756, 1.063, -13.216], [-11.633, 4.628, -12.917], [-9.958, 1.032, -12.696], [-15.323, 4.057, -12.67], [-3.748, 2.291, -11.575], [-5.71, 5.446, -11.533], [-7.768, 2.388, -11.47], [-1.915, 5.578, -11.4], [-12.926, 1.859, -11.419], [-9.418, 5.336, -11.26], [-0.232, 1.946, -11.022], [-3.842, 0.05, -10.668], [-7.589, 0.046, -10.683], [-5.747, 3.286, -10.641], [-9.878, 3.153, -10.613], [-13.321, 4.698, -10.556], [-1.999, 3.347, -10.47], [-15.233, 6.345, -10.5], [-11.452, 6.295, -10.456], [-13.427, 3.448, -8.398], [-3.864, 6.68, -8.281], [-7.66, 6.674, -8.286], [-5.775, 3.316, -8.266], [-9.655, 3.308, -8.257], [-11.496, 6.646, -8.167], [-1.943, 3.358, -8.152], [-0.001, 6.643, -8.18], [-13.445, 1.167, -7.527], [-7.708, 4.438, -7.507], [-5.763, 1.114, -7.465], [-1.937, 1.11, -7.465], [-3.879, 4.468, -7.458], [-9.578, 1.11, -7.455], [-15.359, 4.427, -7.436], [-11.539, 4.431, -7.414], [-5.77, 1.11, -5.104], [-7.693, 4.442, -5.104], [-1.923, 1.11, -5.104], [-3.846, 4.442, -5.104], [-13.462, 1.11, -5.104], [0.0, 4.442, -5.104], [-9.616, 1.11, -5.104], [-11.539, 4.442, -5.104], [-3.846, 2.221, -4.318], [-5.77, 5.552, -4.318], [0.0, 2.221, -4.318], [-1.923, 5.552, -4.318], [-11.539, 2.221, -4.318], [-13.462, 5.552, -4.318], [-7.693, 2.221, -4.318], [-9.616, 5.552, -4.318], [-3.846, 2.221, -1.963], [-5.77, 5.552, -1.963], [0.0, 2.221, -1.963], [-1.923, 5.552, -1.963], [-11.539, 2.221, -1.963], [-13.462, 5.552, -1.963], [-7.693, 2.221, -1.963], [-9.616, 5.552, -1.963], [-1.923, 3.331, -1.178], [-3.846, 0.0, -1.178], [-13.462, 3.331, -1.178], [0.0, 6.662, -1.178], [-9.616, 3.331, -1.178], [-11.539, 6.662, -1.178], [-5.77, 3.331, -1.178], [-7.693, 6.662, -1.178], [-1.923, 3.331, 1.178], [-3.846, 6.662, 1.178], [-13.462, 3.331, 1.178], [0.0, 6.662, 1.178], [-9.616, 3.331, 1.178], [-11.539, 6.662, 1.178], [-5.77, 3.331, 1.178], [-7.693, 6.662, 1.178], [0.0, 4.442, 1.963], [-1.923, 1.11, 1.963], [-11.539, 4.442, 1.963], [-13.462, 1.11, 1.963], [-7.693, 4.442, 1.963], [-9.616, 1.11, 1.963], [-3.846, 4.442, 1.963], [-5.77, 1.11, 1.963], [0.0, 4.442, 4.318], [-1.923, 1.11, 4.318], [-11.539, 4.442, 4.318], [-13.462, 1.11, 4.318], [-7.693, 4.442, 4.318], [-9.616, 1.11, 4.318], [-3.846, 4.442, 4.318], [-5.77, 1.11, 4.318], [-13.462, 5.552, 5.104], [0.0, 2.221, 5.104], [-9.616, 5.552, 5.104], [-11.539, 2.221, 5.104], [-5.77, 5.552, 5.104], [-7.693, 2.221, 5.104], [-1.923, 5.552, 5.104], [-3.846, 2.221, 5.104], [-11.554, 2.258, 7.424], [-9.63, 5.562, 7.436], [-13.489, 5.556, 7.448], [-7.682, 2.212, 7.466], [-5.769, 5.528, 7.468], [-15.393, 2.209, 7.481], [-1.925, 5.537, 7.488], [-3.843, 2.207, 7.514], [-11.563, 0.042, 8.127], [-9.615, 3.337, 8.177], [-13.474, 3.342, 8.234], [-7.698, 6.639, 8.218], [-15.392, 6.651, 8.286], [-3.86, 6.627, 8.287], [-1.91, 3.323, 8.315], [-5.774, 3.321, 8.309], [-11.572, 0.113, 10.435], [-9.603, 3.35, 10.501], [-13.481, 3.369, 10.586], [-7.703, 6.609, 10.568], [-3.913, 6.563, 10.662], [-0.03, 6.652, 10.668], [-1.92, 3.329, 10.697], [-5.798, 3.326, 10.693], [-11.519, 4.556, 11.162], [-9.614, 1.122, 11.288], [-13.474, 1.153, 11.433], [-2.005, 1.021, 11.464], [-5.832, 1.035, 11.499], [-7.814, 4.443, 11.555], [-15.291, 4.474, 11.619], [-3.844, 4.372, 11.696], [-11.366, 2.184, 13.273], [-11.284, 5.233, 13.366], [-1.174, 2.643, 13.59], [-6.2, 2.955, 13.586], [-8.287, 0.086, 13.696], [-3.874, 0.206, 13.843], [-13.992, -0.004, 14.133], [-8.956, 4.0, 14.163], [-13.903, 3.849, 14.276], [-3.619, 4.089, 14.259], [-1.156, 4.907, 15.931], [-6.201, 1.106, 15.912], [-11.38, 4.69, 16.038], [-11.488, 0.93, 16.023], [-1.135, 1.024, 16.028], [-6.252, 4.956, 16.057], [-3.668, 2.545, 16.658], [-8.791, 2.41, 16.541], [-14.017, 2.45, 16.73], [-3.66, 5.932, 17.967], [-8.844, 5.87, 17.99], [-13.978, 5.866, 18.023], [-6.245, 4.317, 18.822], [-11.418, 4.284, 18.882], [-1.146, 4.314, 18.765], [-6.256, 1.459, 18.847], [-11.389, 1.44, 18.866], [-1.144, 1.473, 18.95], [-3.7, 3.557, 20.404], [-8.826, 3.508, 20.357], [-13.963, 3.519, 20.453], [-3.707, 0.699, 20.496], [-8.838, 0.676, 20.502], [-13.952, 0.673, 20.546], [-6.282, 5.78, 21.282], [-11.395, 5.769, 21.338], [-1.112, 5.751, 21.316], [-6.251, 2.421, 22.468], [-11.399, 2.426, 22.494], [-1.135, 2.438, 22.577], [-3.681, 4.012, 23.323], [-8.843, 4.045, 23.229], [-13.976, 4.003, 23.39], [-3.671, 0.202, 23.376], [-8.849, 0.232, 23.413], [-13.964, 0.21, 23.465], [-6.285, 4.815, 24.783], [-11.392, 4.736, 24.905], [-1.13, 4.79, 24.999], [-6.239, 0.986, 24.995], [-11.409, 0.952, 24.981], [-1.141, 0.975, 25.125], [-3.69, 2.518, 25.846], [-8.758, 2.634, 25.764], [-14.015, 2.562, 25.973], [-3.853, 5.877, 26.967], [-8.839, 5.877, 27.128], [-13.84, 5.817, 27.099]]}, "structure_relaxed_in_r2scan": {"lattice_angstrom": [[0.0, 6.662, 0.0], [-15.386, 0.0, 0.0], [-5.559, -1.578, 43.77]], "species": ["Au", "Y", "Au", "Y", "Au", "Y", "Au", "Au", "Si", "Au", "Si", "Y", "Y", "Y", "Y", "Y", "Y", "Y", "Si", "Si", "Si", "Si", "Y", "Si", "Si", "Si", "Si", "Si", "Si", "Si", "Si", "Si", "Si", "Si", "Si", "Si", "Si", "Si", "Si", "Si", "Si", "Si", "Si", "Si", "Si", "Si", "Si", "Si", "Si", "Si", "Si", "Si", "Si", "Si", "Si", "Si", "Si", "Si", "Si", "Si", "Si", "Si", "Si", "Si", "Si", "Si", "Si", "Si", "Si", "Si", "Si", "Si", "Si", "Si", "Si", "Si", "Si", "Si", "Si", "Si", "Si", "Si", "Si", "Si", "Si", "Si", "Si", "Si", "Si", "Si", "Si", "Si", "Si", "Si", "Si", "Si", "Si", "Si", "Si", "Si", "Si", "Si", "Si", "Si", "Si", "Si", "Si", "Si", "Si", "Si", "Si", "Si", "Si", "Si", "Si", "Si", "Si", "Si", "Si", "Si", "Si", "Si", "Si", "Si", "Si", "Si", "Si", "Si", "Si", "Si", "Si", "Si", "Si", "Si", "Si", "Si", "Si", "Si", "Si", "Si", "Si", "Si", "Si", "Si", "Si", "Y", "Si", "Y", "Y", "Y", "Y", "Y", "Au", "Au", "Au", "Y", "Au", "Y", "Au", "Au", "Y", "Y", "Y", "Y", "Y", "Y", "Y", "Au", "Au", "Au", "Y", "Y", "Y", "Y", "Y", "Y", "Au", "Au", "Au", "Y", "Y", "Y", "Y", "Y", "Y", "Au", "Au", "Au", "Y", "Y", "Y", "Y", "Y", "Y", "Au", "Au", "Au", "Y", "Y", "Y", "Y", "Y", "Y"], "cartesian_positions_angstrom": [[-0.85, 5.875, -16.283], [-5.643, 3.106, -15.914], [-5.756, 5.9, -15.834], [-0.916, 3.099, -15.886], [-10.763, 5.934, -15.747], [-10.934, 2.858, -15.738], [-13.702, 5.129, -14.958], [-8.145, 2.402, -14.366], [-13.704, 2.626, -14.546], [-3.174, 2.255, -14.086], [-12.394, 0.597, -14.176], [-3.52, 5.096, -13.632], [-7.941, 5.099, -13.84], [-0.351, 0.568, -13.777], [-5.836, 1.118, -13.09], [-11.647, 4.565, -12.888], [-10.003, 1.014, -12.649], [-15.43, 4.075, -12.542], [-3.82, 2.379, -11.548], [-5.764, 5.494, -11.47], [-7.815, 2.407, -11.433], [-1.754, 6.095, -11.44], [-13.146, 1.779, -11.51], [-9.483, 5.347, -11.218], [-0.665, 1.745, -11.216], [-3.88, 0.118, -10.666], [-7.649, 0.062, -10.65], [-5.813, 3.322, -10.618], [-9.911, 3.146, -10.603], [-13.303, 4.473, -10.472], [-2.078, 3.538, -10.566], [-14.947, 6.285, -10.505], [-11.602, 6.26, -10.462], [-13.436, 3.393, -8.312], [-3.841, 6.693, -8.283], [-7.667, 6.688, -8.268], [-5.778, 3.339, -8.25], [-9.656, 3.303, -8.256], [-11.51, 6.612, -8.165], [-1.945, 3.379, -8.235], [0.046, 6.632, -8.215], [-13.432, 1.128, -7.488], [-7.717, 4.441, -7.498], [-5.752, 1.123, -7.461], [-1.9, 1.128, -7.5], [-3.863, 4.47, -7.462], [-9.595, 1.1, -7.455], [-15.374, 4.426, -7.439], [-11.537, 4.41, -7.402], [-5.77, 1.11, -5.104], [-7.693, 4.442, -5.104], [-1.923, 1.11, -5.104], [-3.846, 4.442, -5.104], [-13.462, 1.11, -5.104], [0.0, 4.442, -5.104], [-9.616, 1.11, -5.104], [-11.539, 4.442, -5.104], [-3.846, 2.221, -4.318], [-5.77, 5.552, -4.318], [0.0, 2.221, -4.318], [-1.923, 5.552, -4.318], [-11.539, 2.221, -4.318], [-13.462, 5.552, -4.318], [-7.693, 2.221, -4.318], [-9.616, 5.552, -4.318], [-3.846, 2.221, -1.963], [-5.77, 5.552, -1.963], [0.0, 2.221, -1.963], [-1.923, 5.552, -1.963], [-11.539, 2.221, -1.963], [-13.462, 5.552, -1.963], [-7.693, 2.221, -1.963], [-9.616, 5.552, -1.963], [-1.923, 3.331, -1.178], [-3.846, 0.0, -1.178], [-13.462, 3.331, -1.178], [0.0, 6.662, -1.178], [-9.616, 3.331, -1.178], [-11.539, 6.662, -1.178], [-5.77, 3.331, -1.178], [-7.693, 6.662, -1.178], [-1.923, 3.331, 1.178], [-3.846, 6.662, 1.178], [-13.462, 3.331, 1.178], [0.0, 6.662, 1.178], [-9.616, 3.331, 1.178], [-11.539, 6.662, 1.178], [-5.77, 3.331, 1.178], [-7.693, 6.662, 1.178], [0.0, 4.442, 1.963], [-1.923, 1.11, 1.963], [-11.539, 4.442, 1.963], [-13.462, 1.11, 1.963], [-7.693, 4.442, 1.963], [-9.616, 1.11, 1.963], [-3.846, 4.442, 1.963], [-5.77, 1.11, 1.963], [0.0, 4.442, 4.318], [-1.923, 1.11, 4.318], [-11.539, 4.442, 4.318], [-13.462, 1.11, 4.318], [-7.693, 4.442, 4.318], [-9.616, 1.11, 4.318], [-3.846, 4.442, 4.318], [-5.77, 1.11, 4.318], [-13.462, 5.552, 5.104], [0.0, 2.221, 5.104], [-9.616, 5.552, 5.104], [-11.539, 2.221, 5.104], [-5.77, 5.552, 5.104], [-7.693, 2.221, 5.104], [-1.923, 5.552, 5.104], [-3.846, 2.221, 5.104], [-11.545, 2.265, 7.42], [-9.615, 5.567, 7.433], [-13.485, 5.56, 7.442], [-7.674, 2.22, 7.468], [-5.768, 5.541, 7.468], [-15.388, 2.218, 7.48], [-1.92, 5.55, 7.482], [-3.838, 2.218, 7.514], [-11.554, 0.039, 8.107], [-9.606, 3.342, 8.174], [-13.465, 3.344, 8.231], [-7.694, 6.649, 8.236], [-15.385, 6.658, 8.286], [-3.854, 6.634, 8.283], [-1.907, 3.339, 8.31], [-5.767, 3.336, 8.306], [-11.567, 0.101, 10.407], [-9.581, 3.35, 10.502], [-13.476, 3.361, 10.586], [-7.697, 6.606, 10.593], [-3.886, 6.544, 10.652], [-0.008, 6.646, 10.663], [-1.913, 3.349, 10.688], [-5.775, 3.346, 10.687], [-11.508, 4.551, 11.143], [-9.631, 1.119, 11.288], [-13.446, 1.142, 11.421], [-1.978, 1.033, 11.43], [-5.803, 1.038, 11.466], [-7.806, 4.434, 11.581], [-15.272, 4.475, 11.611], [-3.825, 4.366, 11.759], [-11.38, 2.324, 13.227], [-11.21, 5.356, 13.328], [-1.3, 2.729, 13.544], [-6.172, 2.902, 13.557], [-8.385, 0.166, 13.726], [-3.837, 0.255, 13.787], [-13.988, 0.134, 14.152], [-8.844, 4.033, 14.188], [-14.04, 3.979, 14.318], [-3.698, 4.175, 14.346], [-1.167, 4.962, 15.914], [-6.202, 1.066, 15.906], [-11.36, 4.737, 15.972], [-11.5, 0.992, 16.018], [-1.066, 1.066, 15.986], [-6.272, 4.966, 16.002], [-3.668, 2.465, 16.635], [-8.78, 2.378, 16.549], [-13.993, 2.475, 16.74], [-3.69, 5.889, 17.991], [-8.827, 5.851, 18.03], [-13.974, 5.873, 18.038], [-6.227, 4.264, 18.783], [-11.426, 4.245, 18.845], [-1.146, 4.282, 18.745], [-6.248, 1.421, 18.858], [-11.381, 1.399, 18.864], [-1.143, 1.437, 18.937], [-3.687, 3.469, 20.414], [-8.837, 3.432, 20.345], [-13.944, 3.459, 20.438], [-3.697, 0.635, 20.52], [-8.84, 0.625, 20.561], [-13.946, 0.632, 20.587], [-6.28, 5.715, 21.244], [-11.393, 5.716, 21.326], [-1.101, 5.699, 21.296], [-6.255, 2.347, 22.475], [-11.4, 2.361, 22.53], [-1.117, 2.385, 22.586], [-3.674, 3.962, 23.329], [-8.849, 3.989, 23.222], [-13.969, 3.944, 23.392], [-3.65, 0.149, 23.404], [-8.855, 0.157, 23.474], [-13.959, 0.132, 23.527], [-6.273, 4.796, 24.726], [-11.411, 4.702, 24.944], [-1.108, 4.746, 24.994], [-6.231, 0.943, 25.012], [-11.407, 0.915, 25.052], [-1.138, 0.932, 25.122], [-3.719, 2.527, 25.89], [-8.794, 2.617, 25.771], [-13.983, 2.531, 26.018], [-3.829, 5.847, 26.935], [-8.855, 5.754, 27.214], [-13.853, 5.768, 27.211]]}}], "notes_on_the_results": {"notes": ["in 1 of its 2 cells the two crystals have mixed, so the interface isn't abrupt: the barrier there is that of the mixed layer found, and not of the contact's own crystal and face, and the interface energy includes the heat of that reaction, as far as this thin cell and short search let it go", "the search could add or remove atoms at the chemical potentials given, as if from a reservoir, and the interface energy includes what that gained; had the two crystals been their only source, with pure elements left over, the same cells would give 0.22 J/m², or less if those elements reacted in turn"]}, "run_times": ["structure search with the learned potential PET-MAD, 2 runs (166 to 203 atoms): 1,060 to 1,249 s each on 16 vCPUs (AMD EPYC).", "r²SCAN relaxation in our DFT code, 2 runs (166 to 203 atoms): 351 to 564 s each on 16 vCPUs (AMD EPYC, Intel Xeon).", "r²SCAN single point in our DFT code (166 atoms): 2,203 s on 16 vCPUs (Intel Xeon).", "r²SCAN single point in our DFT code (203 atoms): 205 s on 16 vCPUs (AMD EPYC)."]}